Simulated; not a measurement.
{"formula": "Er2Ru2O7", "space_group": "Fd-3m", "property": "lattice thermal conductivity", "of": {"temperature_K": 300}, "method": {"name": "the phonons' Boltzmann equation with three-phonon, four-phonon and isotope scattering but none by spins, and wave-like tunnelling between branches, on forces from r²SCAN", "program": "Our DFT code, phono3py 4.13 and FourPhonon 1.3, with our own scripts for the force constants", "known_error": "In our test of r²SCAN near 300 K on 44 crystals that are bonded in three dimensions, it lay typically 13% above single crystals' measured values and 50% above polycrystals', and one in ten was off by a factor of 2. None of those was a metal or a magnet, or held hydrogen."}, "notes": ["The conductivity is a mean over directions, for the perfect lattice as it is at 0 K, whether or not that survives to this temperature.", "The force constants were fitted to the forces in 18 randomly displaced supercells, without the long-range forces of Born charges, for which the crystal's gap in r²SCAN is too narrow.", "The strongest bonds set the cubic forces' share, which says little of a loosely held atom.", "The carriers' medians are weighted by the heat that each mode carries, and that of the free path needn't be the product of the other two. These medians follow whichever modes still carry the heat, so more scattering can raise them.", "Branches are counted from the lowest at each wavevector.", "The phonons' mesh has 343 wavevectors, and a listed mode's share of the heat is that of all its equivalent wavevectors together. The modes nearest Γ also stand for the longer waves that the mesh misses, so their shares, and those of the lowest frequencies, depend on the mesh.", "Tunnelling between branches is in the conductivity, and is left out of the shares of the heat and of the medians.", "The 4f levels of Er, which scatter phonons and hold heat in a real crystal, are left out.", "The heat capacity and the diffusivity too are the vibrations' alone.", "Wavevectors q are in the reciprocal axes of the conventional cell.", "Our tests of these vibrations against measurement had no crystal with a partly filled 4f shell in the core.", "The remaining notes are on the crystal's structure and ground state.", "Er is calculated as trivalent, with its 4f electrons held in the core, so their moment and levels are left out. Its PAW file is pslibrary's, regenerated with an added f projector that was set by agreement with VASP.", "r²SCAN can choose the wrong magnetic order, or give one to a crystal that really has none."], "caution": "The crystal's structure or ground state is in some doubt; see the notes after the results.", "values": {"conductivity_W_per_m_K": 4.4, "isotopically_pure_conductivity_W_per_m_K": 4.4, "conductivity_in_100_nm_grains_W_per_m_K": 2.7, "frequency_below_which_heat_is_carried_in_100_nm_grains_cm-1": {"50%": 61, "90%": 261}, "percent_of_heat_by_the_lowest_three_branches_in_100_nm_grains": 57, "lattice_thermal_diffusivity_mm2_per_s": 1.6, "isochoric_heat_capacity_MJ_per_m3_K": 2.75, "heat_carriers": {"median_free_path_nm": 65, "median_speed_km_per_s": 3.1, "median_lifetime_ps": 18, "percent_of_heat_capacity_that_carries_half_the_heat": 0.31}, "frequency_below_which_heat_is_carried_cm-1": {"50%": 51, "90%": 196}, "percent_of_heat_by_frequency_cm-1": {"0 to 50": 48, "50 to 100": 33, "100 to 150": 3, "150 to 200": 6, "200 to 250": 3, "250 to 300": 1, "over 300": 5}, "percent_of_heat_by_branch": {"1": 27, "2": 30, "3": 17, "4": 0, "5": 1, "6": 3, "7 to 66": 22}, "modes_that_carry_the_most_heat": [{"branch": 2, "at": "q = (1/7, 1/7, 1/7)", "equivalent_wavevectors": 8, "frequency_cm-1": 28, "speed_km_per_s": 3.2, "lifetime_ps": 70, "percent_of_heat": 12.8}, {"branch": 1, "at": "q = (1/7, 1/7, 1/7)", "equivalent_wavevectors": 8, "frequency_cm-1": 28, "speed_km_per_s": 3.2, "lifetime_ps": 70, "percent_of_heat": 12.8}, {"branch": 3, "at": "q = (1/7, 1/7, 1/7)", "equivalent_wavevectors": 8, "frequency_cm-1": 51, "speed_km_per_s": 5.8, "lifetime_ps": 20, "percent_of_heat": 12.0}, {"branch": 2, "at": "q = (2/7, 2/7, 0)", "equivalent_wavevectors": 12, "frequency_cm-1": 43, "speed_km_per_s": 2.8, "lifetime_ps": 35, "percent_of_heat": 5.4}, {"branch": 3, "at": "q = (2/7, 0, 0)", "equivalent_wavevectors": 6, "frequency_cm-1": 59, "speed_km_per_s": 5.6, "lifetime_ps": 13, "percent_of_heat": 4.8}, {"branch": 1, "at": "q = (3/7, 1/7, 1/7)", "equivalent_wavevectors": 24, "frequency_cm-1": 50, "speed_km_per_s": 2.7, "lifetime_ps": 17, "percent_of_heat": 4.5}, {"branch": 2, "at": "q = (3/7, 1/7, 1/7)", "equivalent_wavevectors": 24, "frequency_cm-1": 50, "speed_km_per_s": 2.7, "lifetime_ps": 14, "percent_of_heat": 3.8}, {"branch": 1, "at": "q = (2/7, 2/7, 0)", "equivalent_wavevectors": 12, "frequency_cm-1": 43, "speed_km_per_s": 2.9, "lifetime_ps": 18, "percent_of_heat": 3.2}], "heat_capacity_weighted_anharmonic_linewidth_percent_of_frequency": 3.2, "cubic_forces_at_classical_thermal_displacements_percent_of_harmonic": 14, "four_phonon_percent_of_heat_carrying_phonons_scattering": 11, "tunnelling_percent_of_conductivity": 11}, "structure": {"origin_choice": 2, "cell": {"a": 10.08}, "sites": [["Er", "16c", 0, 0, 0], ["Ru", "16d", 0.5, 0.5, 0.5], ["O", "8a", 0.125, 0.125, 0.125], ["O", "48f", 0.4118, 0.125, 0.125]], "relaxed_in": "r²SCAN", "starting_structure": "a measured one from the Crystallography Open Database"}, "ground_state": {"method": "r²SCAN", "program": "our DFT code", "energy_above_hull_meV_per_atom": 0, "magnetic_order_without_4f_moments": "antiferromagnetic", "kind_of_order_is_decided_in_this_method": false}, "notes_on_the_results": {"notes": ["The forces are those of the antiferromagnetic state that was calculated, at 0 K. Its spins then have less symmetry than the crystal, so the fit averages the force constants over their domains, and misses the harmonic forces by 4.5%. Heat that the spins carry is left out, and so is their scattering of phonons. That scattering would lower the lattice's part, above all where the spins are disordered. In our test at 300 K, MnF₂, MnO and MnTe, and NiO and Fe₂O₃ with a U, came out at 0.7 to 1.4 times their measured conductivities, but Cr₂O₃ at 3.4 times.", "The conductivity would be 14% higher without four-phonon scattering, and unchanged in the relaxation-time approximation.", "Our own correction for the longest sound waves, which phono3py's mesh samples poorly, gives 20% of the conductivity.", "The grains' walls are taken to scatter every phonon. The conductivity in grains includes 0.46 W/(m K) of tunnelling, which was calculated again with the walls' scattering added to the modes' widths.", "Tunnelling isn't calculated again for the mean values without four-phonon scattering and with one isotope of each element, but is held at 0.46 W/(m K).", "By the fitted force constants, the lowest optical mode at Γ is 64 cm⁻¹, with 99% of its kinetic energy on Er; and the lowest mode of the waves that double the cell, at L, is 65 cm⁻¹, moving the atoms mostly across the wavevector, with 100% of its kinetic energy on Er. A mode can be low because its atoms are heavy, so these shares needn't show which atom is held most loosely.", "A separate calculation of its harmonic spectrum, by frozen waves, found no imaginary mode at its own wavevectors.", "The remaining notes are on the crystal's structure and ground state.", "The magnetic order is undecided, since the states that were compared may fill their orbitals differently.", "In its magnetic order, a distortion shifts atoms by up to 0.02 Å, which is averaged out in the structure that is given.", "Without a U, the gap in r²SCAN of a compound with moments on an open d shell can be several times too narrow.", "The ground state leaves out spin–orbit coupling, which is strong on Ru, and can change or remove the moments, and with them the order and any gap."]}, "run_times": {"this_property": ["Drawing of randomly displaced supercells: 2 s on 4 vCPUs (AMD EPYC).", "Our DFT code, r²SCAN single point, 22 runs (spin-polarised): from 3.6 min (132 atoms, 16 k-points) to 19 min (220 atoms, 20 k-points) on 16 vCPUs (AMD EPYC), summing to 3.4 h.", "phono3py and FourPhonon, phonon Boltzmann transport with three-phonon scattering and randomly sampled four-phonon processes, after a fit of force constants to given forces (22 atoms, 343 three-phonon q-points): 86 s on 16 vCPUs (AMD EPYC).", "Together these used 55 vCPU-hours."]}}